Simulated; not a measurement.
{"formula": "Pb2Gd2O7", "space_group": "Fd-3m", "property": "altermagnetism and spin splitting", "method": {"name": "r²SCAN", "program": "dft", "known_error": "Its classing of a given order agreed with a second analysis for all 137 antiferromagnets in our tests, and r²SCAN overstated the largest splitting by 40% in the one metal that we set against photoemission (Yang et al., arXiv:2405.12575)."}, "notes": ["These values belong to the calculated collinear order, which may well not be the real one, and another order would have others.", "The remaining notes are on the crystal's structure and ground state.", "The gap in r²SCAN is typically 20 to 30% too narrow, by our tests.", "r²SCAN can choose the wrong magnetic order, or give one to a crystal that really has none."], "values": {"is_altermagnet": true, "largest_spin_moment_within_a_sphere_μB": 6.87, "wave_type": "d", "mean_splitting_in_the_top_1_eV_of_filled_states_eV": 0.038, "mean_splitting_in_the_bottom_1_eV_of_empty_states_eV": 0.006, "largest_splitting_in_those_filled_states_eV": 0.229, "is_clearly_below_other_sorts_of_order": false, "best_other_order_less_best_altermagnet_meV_per_magnetic_atom": 0.0}, "structure": {"origin_choice": 2, "cell": {"a": 10.748}, "sites": [["Pb", "16c", 0, 0, 0], ["Gd", "16d", 0.5, 0.5, 0.5], ["O", "8b", 0.375, 0.375, 0.375], ["O", "48f", 0.3455, 0.125, 0.125]], "relaxed_in": "r²SCAN", "starting_structure": "a guess, made by putting other elements into another crystal's structure, and relaxing or resizing it with learned potentials"}, "ground_state": {"method": "r²SCAN", "program": "dft", "energy_above_hull_meV_per_atom": 0, "magnetic_order": "antiferromagnetic"}, "notes_on_the_results": {"notes": ["In the calculated order, spins are opposed in 2/3 of the Gd–Gd pairs at 3.80 Å. The real crystal's pattern can be another.", "It is an altermagnet, of d-wave type. No translation or inversion takes one spin's atoms to the other's, but a fourfold screw rotation does. So the two spins' bands are split, with a sign that changes across two surfaces through Γ. Of the orders that were searched, the best that isn't an altermagnet lies within 0.5 meV per Gd of it, which is too close to rank. That compares the best order of each sort on the structure and k-points of the search's rougher runs, and so leaves out what each gains by relaxing. The two oppose about the same shares of the near pairs of spins, so a list of orders by those shares may show them as one. An order that alternates from cell to cell is no altermagnet. For each of the 3 distinct ways to double the cell, the one that is most like this order was also run, with no atom moved from this order's own relaxed structure. The lowest of those, which alternates across the (100) planes, lies within 0.5 meV per Gd of it, which is too close to rank. The energy that is given for the best other order counts the lowest of the doubled cells too.", "The splittings leave out spin–orbit coupling, and are between each band and the same band of the other spin at its k-point. A mean splitting is over a mesh of 251 k-points that is skewed to keep off the planes where symmetry allows no splitting. The largest splitting found in the top 1 eV of the filled states is 0.23 eV, between −0.59 and −0.36 eV from the valence top, at a point near k = (0.67, 0.33, 0). Bands are paired in order of energy, which understates a splitting where they cross. Here k is in the reciprocal axes of the conventional cell."]}, "run_times": {"this_property": ["r²SCAN single point with band energies (22 atoms, 5×5×5 k-mesh, bands at 125 k-points, spin-polarised): 46 s on 16 vCPUs (Intel Xeon).", "r²SCAN single point (22 atoms, 4×4×4 k-mesh, spin-polarised): 48 s on 4 vCPUs (Intel Xeon).", "r²SCAN single point, 3 runs (44 atoms, 32 k-points, spin-polarised): 27 to 40 s each on 16 vCPUs (Intel Xeon), summing to 1.7 min.", "Together these used 42 vCPU-minutes."]}}